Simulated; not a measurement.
{"formula": "BaAl4", "space_group": "I4/mmm", "property": "Seebeck coefficient against doping and temperature", "of": {"carriers": "electrons"}, "method": {"name": "Boltzmann equation at a constant relaxation time, on HSE06's bands with spin–orbit coupling, as our own script fitted them to its levels and r²SCAN's", "program": "The DFT code and BoltzTraP2 26.3.1", "known_error": "In our tests on five undoped semimetals at 300 K, it had the wrong sign in two, and missed the measured coefficients by 8 to 79 μV/K, while it gave another, Fe₂VAl, a false gap of about 1 eV. In later tests with the DFT code on ScAs and WSi₂, whose bands overlap by over 1 eV, it had the right signs, and missed their small coefficients by up to 7 μV/K. Our only test on a doped crystal whose bands overlap by over 0.1 eV in r²SCAN was Cu₃SbSe₄, which is really a semiconductor, and there it missed measured coefficients by up to 370 μV/K."}, "notes": ["Each mass is that of one parabolic band with as many electrons and the same conductivity or Seebeck coefficient. Those are of the electrons alone, and count the undoped crystal's own among them.", "The values without an axis are for grains of all orientations side by side.", "While one sign of carrier conducts, the coefficient depends on how the relaxation time changes with energy, and not on its length. The second set of values has scattering in proportion to the density of states, which in doped crystals missed measurements by more, nearly always falling short, and sometimes had the wrong sign. Among undoped semimetals it had the measured sign in CoSi, NbP, NbAs, TaAs and ScAs, but on r²SCAN's bands not in Fe₂VAl.", "Doping only moves the Fermi level in the static crystal's bands, which is crude at 10²¹ per cm³. Phonon drag and polarons are left out, and whether the crystal can be so doped or so heated isn't calculated."], "caution": "Some of these results are doubtful; see the notes after them.", "structure": {"cell": {"a": 4.57, "c": 11.315}, "sites": [["Ba", "2a", 0, 0, 0], ["Al", "4d", 0, 0.5, 0.25], ["Al", "4e", 0, 0, 0.3805]], "relaxed_in": "r²SCAN", "starting_structure": "a calculated one from the Materials Project"}, "values": {"seebeck_coefficient_microvolt_per_K": null}, "ground_state": {"method": "r²SCAN", "program": "dft", "energy_above_hull_meV_per_atom": 0, "magnetic_order": "none"}, "notes_on_the_results": {"notes": ["The interpolation misses further points by about 26 meV, which is more than our check allows. So the figures are only a guide, and aren't counted as this crystal's values.", "The bands are r²SCAN's, corrected by a fit to HSE06's own levels at 80 k-points. Near the edges the fit misses a point that is left out of it by about 10 meV, on average.", "The bands have an overlap of 0.79 eV, against an overlap of 0.73 eV in r²SCAN with spin–orbit coupling. A narrow gap or an overlap can change much with the method, and these results with it.", "Within 0.3 eV of their bottom, the conduction bands have minima at a point near k = (0.11, 0.11, 0.02) (6 valleys) and at a point near k = (0.38, 0, 0.6) (8 valleys, 0.23 eV higher). Here k is in the reciprocal axes of the conventional cell. Valleys with a barrier of under 15 meV between them count as one.", "BoltzTraP2 interpolated the bands from 780 k-points that symmetry leaves distinct, and misses further points in and around the overlap by about 26 meV.", "If the real crystal has a gap, even HSE06 may leave it too narrow or closed, since the structure was relaxed without one, which can move the bonds that set it.", "The undoped crystal's own electrons and holes change the coefficient by 10 μV/K or more up to 10²¹ per cm³ at 300 K, up to 10²¹ at 600 K and up to 10²¹ at 900 K, and the second set's often at heavier doping and lower temperature too. Those values hang on the overlap, and on giving electrons and holes the same relaxation time.", "The undoped values hang on the overlap, and the coefficient above all on the assumption that electrons and holes have the same relaxation time.", "The highest power factor is sought among the dopings of 10¹⁷ to 10²¹ per cm³ that give the coefficient the carriers' own sign, and leave the Fermi level within 0.5 eV of the overlap. At 300, 600 and 900 K it is still rising at one of those limits. At 300, 600 and 900 K its coefficient is under 100 μV/K in size, so the carriers' own conduction of heat would leave a poor thermoelectric."]}, "run_times": {"this_property": ["r²SCAN+SOC single point with band energies, 7 runs (5 atoms, 512 k-points): from 7 s (bands at 12 k-points) to 20 s (bands at 260 k-points) on 16 vCPUs (AMD EPYC), summing to 85 s.", "Gaussian-process model of a hybrid's correction to the bands, 4 runs: 2 to 3 s each on 4 vCPUs (AMD EPYC), summing to 10 s.", "HSE06+SOC single point with band energies, 3 runs (5 atoms, 75 k-points, light settings): from 3.5 min (bands at 20 k-points) to 4.4 min (bands at 28 k-points) on 16 vCPUs (AMD EPYC), summing to 12 min.", "BoltzTraP2, band interpolation and Boltzmann transport (5 atoms, 7 bands, 780 irreducible k-points): 30 s on 4 vCPUs (AMD EPYC).", "BoltzTraP2, band interpolation and search for valleys (5 atoms, 7 bands, 780 irreducible k-points): 28 s on 4 vCPUs (AMD EPYC).", "Together these used 3.6 vCPU-hours."]}}